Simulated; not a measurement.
{"formula": "Cr2CoIr9", "space_group": "P4/mmm", "property": "plasma frequency and Fermi velocity", "method": {"name": "r²SCAN", "program": "The DFT code and BoltzTraP2 26.3.1", "known_error": "In our tests on 28 metals, its plasma frequencies missed the measured ones by 13% in the median and were mostly too high, most of all in the magnets Fe and FeSn, at 1.7 and 2.6 times the measured."}, "notes": ["BoltzTraP2 interpolated the bands from 5325 irreducible k-points. The sums over the Fermi surface are at 300 K, without spin–orbit coupling. The plasma frequency is Drude's, unscreened. All electrons are taken to have one mean free path λ, which isn't calculated. Correlations that make electrons heavier are left out.", "These are the figures of the magnetic order that is given, and can change much with that order.", "The remaining notes are on the crystal's structure and ground state.", "r²SCAN puts the magnetic metals Cr, Fe and Co too low in energy beside many of their compounds, so one that has been made can seem unstable, most of all where that element is among its competing phases.", "r²SCAN can give a metal moments that are too large, or that the real one lacks, and can choose the wrong order."], "structure": {"cell": {"a": 3.799, "c": 11.399}, "sites": [["Cr", "2g", 0, 0, 0.3324], ["Co", "1a", 0, 0, 0], ["Ir", "1c", 0.5, 0.5, 0], ["Ir", "2e", 0, 0.5, 0.5], ["Ir", "2h", 0.5, 0.5, 0.3329], ["Ir", "4i", 0, 0.5, 0.1662]], "relaxed_in": "r²SCAN", "starting_structure": "a calculated one from the Alexandria database"}, "values": {"plasma_frequency_eV": 6.31, "rms_fermi_velocity_1e5_m_per_s": 4.98, "resistivity_times_mean_free_path_1e-16_ohm_m2": 6.8, "lowest_plasma_frequency_eV": 5.53, "highest_plasma_frequency_eV": 6.66, "resistivity_times_mean_free_path_along_best_axis_1e-16_ohm_m2": 6.07, "resistivity_times_mean_free_path_along_worst_axis_1e-16_ohm_m2": 8.94, "spin_polarisation_of_current_percent": 34}, "ground_state": {"method": "r²SCAN", "program": "dft", "energy_above_hull_meV_per_atom": 27, "magnetic_order": "ferrimagnetic"}, "notes_on_the_results": {"notes": ["The plasma frequency is 6.66 eV in the ab plane and 5.53 along c, with a root mean square of 6.31.", "The resistivity times λ is 6.07 × 10⁻¹⁶ Ω m² in the ab plane and 8.94 along c, with a harmonic mean of 6.80.", "The mean plasma frequency is 5.16 eV for the majority spin and 3.63 eV for the minority spin, which add in squares. In these sums the two spins have 0.50 and 0.34 states per eV and atom, with root-mean-square velocities of 5.29 and 4.50 × 10⁵ m/s. With one relaxation time, the current's spin polarisation is 34%, in favour of the majority spin."]}, "run_times": {"this_property": ["r²SCAN single point with band energies, 28 runs (12 atoms, 486 k-points, spin-polarised): from 11 s (bands at 56 k-points) to 71 s (bands at 410 k-points) on 16 vCPUs, summing to 16 min.", "BoltzTraP2, band interpolation and Boltzmann transport, 5 runs (12 atoms): from 11 s (32 bands, 56 irreducible k-points) to 71 s (33 bands, 1,944 irreducible k-points) on 4 vCPUs (AMD EPYC), summing to 2.4 min.", "BoltzTraP2, band interpolation and Boltzmann transport (12 atoms, 33 bands, 5,325 irreducible k-points): 4.5 min on 32 vCPUs (AMD EPYC).", "Together these used 6.8 vCPU-hours."]}}